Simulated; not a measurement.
{"formula": "La6Ti3S14", "space_group": "P3", "property": "effective masses", "method": {"name": "r²SCAN without spin–orbit coupling or phonons, as the bare bands' conductivity masses, averaged over each edge's carriers at 300 K", "program": "The DFT code and BoltzTraP2 26.3.1", "known_error": "We have no test on magnets or on bands as narrow as its electrons' and holes', whose masses depend strongly on the functional, and whose real carriers often hop as small polarons."}, "notes": ["A carrier's mass is the harmonic mean over directions.", "The distance to the next band is the least at one k-point, among the states within 0.1 eV of the edge.", "The moments are held in their order, which a real crystal may have lost at 300 K. Another order, even of nearly the same energy, can halve or double a heavy mass.", "Values are capped at 50 mₑ. A heavier mass is only rough, and the interpolation's noise can make it far too light.", "The remaining notes are on the crystal's structure and ground state.", "r²SCAN can choose the wrong magnetic order, or give one to a crystal that really has none."], "caution": "Some of these results are doubtful; see the notes after them.", "values": {"electron_mass_mₑ": 9.3, "electron_masses_by_direction_mₑ": {"in the ab plane": 11, "along c": 7.1}, "electron_density_of_states_mass_mₑ": 9.8, "effective_density_of_conduction_states_at_300_K_per_cm3": 7.7e+20, "distance_to_the_next_conduction_band_of_its_spin_eV": 0.0, "hole_mass_mₑ": 42, "hole_masses_by_direction_mₑ": {"in the ab plane": 33, "along c": "over 50"}, "hole_density_of_states_mass_mₑ": 13, "effective_density_of_valence_states_at_300_K_per_cm3": 1.1e+21, "distance_to_the_next_valence_band_of_its_spin_eV": 0.0}, "structure": {"cell": {"a": 10.378, "c": 5.892}, "sites": [["La", "3d", 0.0237, 0.4605, 0], ["La", "3d", 0.3084, 0.2064, 0.4978], ["Ti", "1a", 0, 0, 0.0764], ["Ti", "1b", "1/3", "2/3", 0.583], ["Ti", "1c", "2/3", "1/3", 0.7327], ["S", "1a", 0, 0, 0.6966], ["S", "1b", "1/3", "2/3", 0.203], ["S", "3d", 0.0807, 0.2294, 0.2226], ["S", "3d", 0.1864, 0.7492, 0.7282], ["S", "3d", 0.4266, 0.2473, 0.9674], ["S", "3d", 0.51, 0.0937, 0.5001]], "relaxed_in": "r²SCAN", "starting_structure": "a calculated one from the Alexandria database"}, "ground_state": {"method": "r²SCAN", "program": "dft", "energy_above_hull_meV_per_atom": 16, "magnetic_order": "antiferromagnetic"}, "notes_on_the_results": {"notes": ["Holes: 32.6 mₑ in the ab plane and 99 along c, with a harmonic mean of 42.0. Their density-of-states mass, with all bands and valleys, is 12.6 mₑ. At the edge's own wavevector, the next band of its spin lies 0.06 eV lower. Among the states within 0.1 eV of the edge, that vertical distance falls to zero.", "The gap of these bands, 0.45 eV, is well under HSE06's, 1.10, but HSE06 can overstate the gaps of such compounds, so either may be the nearer.", "The real crystal may be a metal, without these band edges.", "The magnetic cell is twice as large as the crystal's primitive cell. That folds the bands, so the next band can be the same one, brought from another wavevector.", "The remaining notes are on the crystal's structure and ground state.", "Without a U, the gap in r²SCAN of a compound with moments on an open d shell can be several times too narrow."]}, "run_times": {"this_property": ["r²SCAN single point with band energies, 7 runs (46 atoms, 4×4×4 k-mesh, spin-polarised): from 50 s (bands at 14 k-points) to 11 min (bands at 160 k-points) on 16 vCPUs (AMD EPYC), summing to 49 min.", "BoltzTraP2, band interpolation and Boltzmann transport (46 atoms, 22 bands, 80 irreducible k-points): 5 s on 4 vCPUs (AMD EPYC).", "Together these used 13 vCPU-hours."]}}